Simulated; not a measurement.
{"formula": "Co3Ni", "space_group": "Pmmn", "property": "relaxed structure and formation energy", "method": {"name": "r²SCAN", "program": "dft", "known_error": "On magnetic metals in our tests, it missed measured formation enthalpies by 0.08 eV per atom and volumes by 2% on average. Its competing phases and elements may have used one too. Put on one zero, their energies agreed within 0.13 meV per atom in nine of ten, but about one magnetic run in fifty ended in another state."}, "notes": ["A learned potential took the relaxation's first steps, and DFT finished it. No distortion of lower symmetry was looked for, except any that an order of spins or orbitals brings, so the crystal may be unstable against one.", "The hull is built from a list of measured and predicted phases of these elements, in the same method. Most of those were relaxed by a learned potential and then loosely by DFT, which in a few left the potential's cell as it was.", "In our tests the cohesive energies of 22 transition metals missed by 0.4 eV per atom on average, and a compound carries its elements' errors in proportion.", "The states at the Fermi level are averaged over about 0.1 eV.", "A label such as Co1 counts that element's sites, in the structure's order.", "The formation energy is relative to ferromagnetic fcc Co (lower in r²SCAN than its usual form) and ferromagnetic fcc Ni.", "r²SCAN puts the magnetic metals Cr, Fe and Co too low in energy beside many of their compounds, so one that has been made can seem unstable, most of all where that element is among its competing phases. In our tests, the formation energies of CoSb, Co₂P, Zr₂Co, HfCo₂, FeGe, FeSi and Cr₃Si lay about 0.1 to 0.2 eV per atom above measured ones, but those of Pt's alloys with Cr or Fe (CrPt₃, FePt, FePt₃ and Fe₃Pt) lay about as far below.", "r²SCAN can give a metal moments that are too large, or that the real one lacks, and can choose the wrong order."], "caution": "Some of these results are doubtful; see the notes after them.", "values": {"formation_energy_eV_per_atom": -0.015, "energy_above_hull_meV_per_atom": 6, "cohesive_energy_eV_per_atom": 4.72, "band_gap_eV": 0.0, "states_at_fermi_level_per_eV_per_atom": 0.54, "unenhanced_sommerfeld_coefficient_mJ_per_K2_per_mol_of_atoms": 1.28, "density_g_per_cm3": 9.23, "volume_Å3_per_atom": 10.59, "magnetic_order": "ferromagnetic", "kind_of_order_is_decided_in_this_method": true, "net_moment_μB_per_formula_unit": 5.99, "dimensions_of_bonding": 3, "is_polar": false, "nearest_neighbours_Å": {"Co–Co": 2.45, "Co–Ni": 2.46}, "neighbours": {"Co1": "8 Co (4 at 2.45, 2 at 2.46 and 2 at 2.49 Å) and 4 Ni (2 at 2.47 and 2 at 2.48 Å) [anticuboctahedron]", "Co2": "8 Co at 2.45 to 2.50 Å and 4 Ni (3 at 2.46 and 1 at 2.47 Å) [anticuboctahedron]", "Ni": "12 Co (6 at 2.46, 4 at 2.47 and 2 at 2.48 Å) [anticuboctahedron]"}, "shortest_distances_of_other_pairs_Å": {"Ni–Ni": 3.5}, "lowest_mixture_of_other_formulas": [{"formula": "CoNi", "space_group": "Pmma", "share_of_atoms": 0.5, "formation_energy_eV_per_atom": -0.024, "structure_is_from": "our own calculations"}, {"formula": "Co", "share_of_atoms": 0.5}], "energy_above_that_mixture_meV_per_atom": -3}, "structure": {"origin_choice": 2, "cell": {"a": 3.999, "b": 4.961, "c": 4.271}, "sites": [["Co", "2a", 0.25, 0.25, 0.17], ["Co", "4e", 0.25, 0.502, 0.6671], ["Ni", "2b", 0.25, 0.75, 0.1691]], "relaxed_in": "r²SCAN", "before_relaxation": {"source": "a calculated one from the Alexandria database", "space_group": "Pmmn", "origin_choice": 2, "cell": {"a": 4.029, "b": 4.995, "c": 4.321}, "sites": [["Co", "2a", 0.25, 0.25, 0.1695], ["Co", "4e", 0.25, 0.501, 0.6669], ["Ni", "2b", 0.25, 0.75, 0.1671]]}}, "notes_on_the_results": {"notes": ["The crystal lies 6 meV per atom above another structure of this formula, one from the Materials Project in space group P6_3/mmc. That structure has a formation energy of −0.021 eV per atom and 10.6 Å³ per atom, and is listed with 8 atoms in its primitive cell. On its own mesh of k-points, that structure's gap is zero in r²SCAN."]}, "run_times": {"relaxation_and_ground_state": ["The learned potential PET-OMat, first guess at the structure, which DFT may not use (8 atoms): 11 s on 4 vCPUs (AMD EPYC).", "r²SCAN single point, 9 runs (8 atoms): from 12 s (120 k-points, spin-polarised) to 41 s (504 k-points, spin-polarised, light settings) on 4 vCPUs (AMD EPYC), summing to 3.6 min.", "r²SCAN single point, 13 runs (spin-polarised): from 11 s (16 atoms, 252 k-points, light settings) to 21 s (8 atoms, 504 k-points, light settings) on 16 vCPUs (AMD EPYC), summing to 3.4 min.", "r²SCAN relaxation, 5 runs (spin-polarised): from 14 s (8 atoms, 480 k-points, 6 steps) to 37 s (8 atoms, 480 k-points, 7 steps) on 16 vCPUs (AMD EPYC), summing to 2.1 min.", "r²SCAN single point, with its SCF unconverged, 2 runs (8 atoms, 504 k-points, spin-polarised, light settings): 3.9 to 4.0 min each on 4 vCPUs (AMD EPYC).", "r²SCAN single point, 8 runs (spin-polarised, light settings): from 23 s to 3.8 min (both of those: 16 atoms, 240 k-points) on 16 vCPUs (AMD EPYC), summing to 11 min.", "r²SCAN single point (8 atoms, 504 k-points, spin-polarised, light settings): 60 s on 4 vCPUs (AMD EPYC).", "r²SCAN single point with band energies (8 atoms, 1,008 k-points, bands at 420 k-points, spin-polarised): 26 s on 16 vCPUs (AMD EPYC).", "Together these used 5.2 vCPU-hours."]}}